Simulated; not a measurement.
{"formula": "Mn7F18", "space_group": "P-1", "property": "refractive index and optical absorption", "method": {"name": "r²SCAN+U by independent particles, moved to HSE06's gap, without excitons, local fields, phonons or spin–orbit coupling", "program": "dft", "known_error": "We have no test on magnets, and in our tests on 54 other crystals with direct gaps over 1.2 eV, it missed the refractive index measured below the gap by 3% on average."}, "notes": ["HSE06 can hold up moments and open a false gap in a compound that is really a metal, as many with one d electron or a mixed valence are.", "The onsets share the error of HSE06's gap. In our tests on 44 magnetic insulators of 3d metals, HSE06 missed the measured gap, mostly an edge of absorption, by 0.7 eV on average, and was usually too wide.", "Coordinates of k are in the reciprocal axes of the conventional cell.", "The remaining notes are on the crystal's structure and ground state.", "In our tests on five chlorides and bromides, the gap in r²SCAN with a U was up to 1.5 eV too narrow. We have tested no fluoride, whose gap may be several eV too narrow.", "r²SCAN+U can choose the wrong magnetic order, or give one to a crystal that really has none."], "caution": "Some of these results are doubtful; see the notes after them.", "values": {"refractive_index_at_long_wavelengths": 2.09, "electronic_permittivity": 4.36, "refractive_index_at_589_nm": 1.74, "refractive_index_at_589_nm_by_polarisation": {"at 20° from b": 1.52, "at 37° from a": 1.57, "at 39° from c": 2.18}, "birefringence_at_long_wavelengths": 1.066, "birefringence_at_589_nm": 0.655, "abbe_number": null, "onset_of_direct_absorption_at_1_per_μm_eV": 0.74, "onset_above_band_gap_eV": 0.15, "onset_of_direct_absorption_at_10_per_μm_eV": 0.76, "direct_absorption_at_589_nm_per_μm": 12, "efficiency_of_an_ideal_solar_cell_0.5_μm_thick_by_direct_absorption_percent": 16.1}, "structure": {"cell": {"a": 7.083, "b": 7.427, "c": 7.994, "alpha": 93.86, "beta": 95.03, "gamma": 115.08}, "sites": [["Mn", "1a", 0, 0, 0], ["Mn", "2i", 0.1699, 0.3757, 0.7009], ["Mn", "2i", 0.2018, 0.8816, 0.6868], ["Mn", "2i", 0.3952, 0.2855, 0.3828], ["F", "2i", 0.0737, 0.2428, 0.9136], ["F", "2i", 0.0805, 0.7784, 0.4358], ["F", "2i", 0.1087, 0.1417, 0.2616], ["F", "2i", 0.0984, 0.5867, 0.7344], ["F", "2i", 0.2442, -0.0051, 0.9389], ["F", "2i", 0.2665, 0.1776, 0.6209], ["F", "2i", 0.3295, 0.5078, 0.4753], ["F", "2i", 0.4411, 0.5393, 0.7997], ["F", "2i", 0.4914, 0.9017, 0.6603]], "relaxed_in": "r²SCAN+U (U = 1.7 eV on Mn)", "starting_structure": "a calculated one from the Materials Project"}, "ground_state": {"method": "r²SCAN+U", "program": "dft", "energy_above_hull_meV_per_atom": 48, "magnetic_order": "ferromagnetic"}, "notes_on_the_results": {"notes": ["Every transition is moved up by 0.47 eV, which makes the least direct gap 0.74 eV, as in HSE06. The band gap in HSE06 is 0.60 eV, and without phonons nothing is absorbed between the two.", "The transition across r²SCAN+U's least direct gap, at the zone-boundary point k = (0.5, 0, −0.5), is weak: its Kane energy 2|p|²/m is 0.03 eV, as a mean over polarisations. No transition at that point up to 3.0 eV higher has a mean Kane energy of 1 eV. But absorption is strong just above that gap, so the transition across the least direct gap doesn't describe the edge.", "Some polarisation reaches 1 per μm at 0.74 eV, and at 1.45 eV all of them do, a spread of 0.71 eV. The first polarisation lies at 29° from b and the last at 33° from c, 81° apart. In between, the strongest absorption falls back to 1.7 per μm, at 1.14 eV.", "Up to 8 eV, the mean ε₂, smoothed by 0.1 eV, has 6 peaks, of which the lowest in energy and the most prominent are 5.5 at 0.8 eV, 2.0 at 1.5 eV, 2.4 at 2.2 eV and 0.59 at 3.5 eV.", "Light of 589 nm lies above the direct gap, so the index there is the real part of a complex one, which we haven't tested and which can change fast with the wavelength. The mean index doesn't rise from 656 nm to 486, where it is 1.86 and 1.17, so it has no Abbe number.", "Sunlight (AM1.5G) offers 62.3 mA/cm² above the band gap of 0.60 eV, of which a film 500 nm thick on a mirror, with no reflection at its front, absorbs 53.5 by direct transitions. With only the radiative loss of a perfect absorber with that gap, a film's efficiency would be 16.1%. That is as uncertain as the absorption near the edge.", "The shift exceeds the gap that it corrects, so the strength of the absorption near the edge is uncertain. Where that absorption is strong, the index is uncertain too, even at long wavelengths. In a magnet one shift for all transitions is crude, and those within an ion's own shell, which colour many such crystals, are missing."]}, "run_times": {"this_property": ["HSE06 single point with band energies, 3 runs (25 atoms, 3×3×3 k-mesh, spin-polarised): from 79 s to 86 s (both of those: bands at 9 k-points) on 16 vCPUs (AMD EPYC), summing to 4.1 min.", "PBEsol+U single point, 2 runs (25 atoms, 8 k-points, spin-polarised): 13 to 16 s each on 4 vCPUs (AMD EPYC).", "PBEsol+U search for the lowest filling of the orbitals (25 atoms, 8 k-points, spin-polarised, light settings): 30 s on 4 vCPUs (AMD EPYC).", "r²SCAN+U single point with independent-particle optics (25 atoms, 144 k-points, 72-point k-mesh for the optics, 245 bands, k·p interpolation between the k-points, spin-polarised): 2.1 min on 16 vCPUs (AMD EPYC).", "r²SCAN+U single point with independent-particle optics (25 atoms, 144 k-points, 1 k-point for the optics, 65 empty bands, spin-polarised): 2.5 min on 16 vCPUs (AMD EPYC).", "Together these used 2.4 vCPU-hours."]}}